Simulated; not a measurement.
{"formula": "FrSeO2Cl", "space_group": "P2_1/m", "property": "electric field gradients and quadrupole couplings", "method": {"name": "r²SCAN+rVV10", "program": "dft", "known_error": "In our tests on 74 crystals, 83 quadrupole couplings of various elements lay typically 10% from the measured ones, and within 25% four times in five, though small ones can be far off."}, "notes": ["The gradients are for atoms at rest. Vzz is the tensor's principal value of largest size. A coupling is the size of eQVzz/h, for the isotope's tabulated quadrupole moment Q (Stone, IAEA, INDC(NDS)-0833, 2021).", "We haven't compared a gradient at Fr with measurement, so the known error doesn't cover it.", "The values leave out spin–orbit coupling.", "The remaining notes are on the crystal's structure and ground state.", "Nearly all the compounds of Fr from which the hull is built are copies of like elements' compounds, so a missing competing phase is likelier than usual.", "The gap in r²SCAN+rVV10 is typically 20 to 30% too narrow, by our tests."], "caution": "Some of these results are doubtful; see the notes after them.", "structure": {"cell": {"a": 5.285, "b": 6.271, "c": 8.009, "beta": 96.09}, "sites": [["Fr", "2e", 0.2264, 0.25, 0.3151], ["Se", "2e", 0.2906, 0.25, 0.8122], ["Cl", "2e", 0.7661, 0.25, 0.9135], ["O", "4f", 0.2741, 0.0403, 0.6899]], "relaxed_in": "r²SCAN+rVV10", "starting_structure": "a guess, made by putting other elements into another crystal's structure, with its cell estimated from like compounds, by learned potentials and a fit to DFT's volumes"}, "values": {"sites": {"Fr": {"Vzz_1e21_V_per_m2": -8.81, "asymmetry": 0.58}, "Se": {"Vzz_1e21_V_per_m2": -33.2, "asymmetry": 0.65}, "Cl": {"Vzz_1e21_V_per_m2": 14.0, "asymmetry": 0.07, "Vzz_axis": "towards a neighbouring Se", "isotope": "35Cl", "quadrupole_coupling_size_MHz": 27.7, "highest_NQR_line_MHz": 13.9}, "O": {"Vzz_1e21_V_per_m2": 11.6, "asymmetry": 0.85, "isotope": "17O", "quadrupole_coupling_size_MHz": 7.16, "highest_NQR_line_MHz": 1.94}}}, "ground_state": {"method": "r²SCAN+rVV10", "program": "dft", "energy_above_hull_meV_per_atom": 20, "magnetic_order": "none"}, "notes_on_the_results": {"notes": ["By Löwdin's projections, Cl's p orbital along the axis of Vzz holds 1.65 electrons, and the two across it 1.94 each on average. These counts move charge from anions to cations, so they compare only between sites with like neighbours, and to about 0.03 electron. In our tests such counts followed large changes of a gradient, but not always those of about 10%.", "Where the asymmetry is near 1, Vzz's sign and axis say little."]}, "run_times": {"this_property": ["r²SCAN+rVV10 single point with electric field gradients (10 atoms, 140 k-points): 17 s on 4 vCPUs (AMD EPYC).", "r²SCAN+rVV10 single point (10 atoms, 140 k-points): 22 s on 4 vCPUs (AMD EPYC).", "Together these used 2.6 vCPU-minutes."]}}